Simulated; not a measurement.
{"material": "amorphous HfSiO₄ on monolayer MoS₂", "family": "amorphous insulators on monolayer channels", "design": {"channel": "MoS2", "host": "Hf", "guest": "Si", "share": 0.5, "nitrogen": 0}, "what": "one periodic stack of amorphous HfSiO₄ and monolayer MoS₂, with two interfaces", "formula": "Hf20Mo12H8O84S24Si20", "method": "A stack is periodic, with one perfect trigonal prismatic sheet of 12 formula units between the two faces of a film of the insulator. The film was melted and quenched alone by the learned potential PET-MAD, with every mass set to 25 u, and four hydrogens on each face, which extra anions balance (two H₂O in an oxide). Restraints kept it within 21 Å, the anions apart, and each hydrogen on an anion near its face. That potential, with D3's dispersion, laid the sheet on the film and set the stack's height. Then r²SCAN+rVV10 relaxed its atoms for up to about eight steps at Γ, and r²SCAN at one other k-point lined up the sheet and the film's middle by the potentials at their atoms. The insulator's edges are medians over 6 cells of the glass alone, which PET-MAD quenched and r²SCAN relaxed. They are from PBE0 with 1/ε∞ of exact exchange, in one snapshot of PET-MAD's zero-point and 300 K vibrations. The sheet is cut from the 2H crystal, as r²SCAN+rVV10 relaxes that. Its edges are the free sheet's in HSE06, each moved as spin–orbit coupling moves r²SCAN's. The code is our DFT code, but for the crystal, the spin–orbit shifts and the glass's ε∞, which are VASP's.", "check_against_measurements": {"summary": "This method failed its check, against 20 barriers for holes by photoemission on MoS₂ and WS₂ of one or more layers. A change of insulator was 1.31 eV off (root mean square), where 0.5 was allowed and predicting no change gives 1.28. The values were 1.0 eV off, and the worst, one each of TiO₂ and ZnO, 2.5 eV. Three changes of channel on silica were 0.95 eV off, against 0.57. Six conduction edges by internal photoemission were from 0.4 eV too low to 1.4 eV too high. These figures are from before hydrogen was tethered to the anions in the melt. The channel's gap, which the barrier for electrons subtracts, is unchecked, as are the density, the permittivity and the bonds.", "properties": {}}, "caveats": ["The barriers rest on the dipoles of the film's faces, which the potential and the assumed amount of hydrogen set, and the standard errors leave that out. The potential feels no long-range field, and nothing keeps a film unpolarised. So a stack's barriers are for the film's middle, between faces whose own can differ by 2 eV. An insulator that is grown on a sheet may meet it quite differently, and its screening of the sheet's gap isn't included.", "A stack has a gap if r²SCAN gives it over 0.3 eV at its one k-point. The others are averaged in, and the mean is unsound if they are the majority.", "By our own rule, a cell is partly crystallised if its cations' strongest Bragg peak is over half a perfect crystal's. Glassy ones have 0.15 to 0.4 of it, and some lie between.", "The hybrid's gaps of these glasses can miss those of real films by about 2 eV either way. Silica's is 9.9 eV against a measured 8.9 (Afanas'ev and Stesmans, 2000).", "The quick quench leaves defects in some films, such as molecules of water, or silicon with under four anions."], "against_photoemission": "This very pair wasn't compared. In the check's SiO₂ on monolayer MoS₂, the insulator's conduction edge over the channel's valence edge is 1.41 eV above one group's measured value. In the check's SiO₂ on multilayer MoS₂, the insulator's conduction edge over the channel's valence edge is 0.97 eV above one group's measured value. In the check's Hf₀.₆₄Al₀.₃₆O₁.₈₂ on multilayer MoS₂, the barrier for holes is 0.34 eV below one group's measured value. In the check's HfO₂ on multilayer MoS₂, the barrier for holes is 0.19 eV above the median of 2 series of measurements (whose values span 0.2 eV). This design may miss by another amount.", "this_stack": {"electron_barrier_ev": 2.827, "hole_barrier_ev": 2.645, "r2scan_gap_at_one_k_point_ev": 2.134}, "mean_of_all_stacks": {"electron_barrier_ev": 2.387, "hole_barrier_ev": 3.086, "percent_with_a_gap": 100.0}, "partly_crystallised": false, "strongest_bragg_peak_of_the_cations": 0.209, "closest_pair_across_without_hydrogen": {"atoms": "S–O", "angstrom": 2.86}, "hydrogens_on_no_anion": 0, "oxygens_with_two_or_more_hydrogens": 1, "silicons_with_under_four_anions": 0, "quench_ps": 13.8, "structure_from_learned_potential": {"lattice_angstrom": [[11.0, 0.0, 0.0], [-5.5, 9.526, 0.0], [0.0, 0.0, 24.884]], "sites_fractional": [["Mo", 0.1673, 0.67, 0.0609], ["S", 0.8333, 0.3373, 0.9986], ["S", 0.8336, 0.3368, 0.1236], ["Mo", 0.3342, 0.0036, 0.0609], ["S", 0.9994, 0.67, 0.9991], ["S", 0.0006, 0.67, 0.1239], ["Mo", 0.1662, 0.172, 0.0602], ["S", 0.8342, 0.8348, 0.9996], ["S", 0.8317, 0.8358, 0.1238], ["Mo", 0.3332, 0.5029, 0.0605], ["S", 0.9988, 0.1701, 0.9981], ["S", 0.0003, 0.1712, 0.1233], ["Mo", 0.4998, 0.8359, 0.0604], ["S", 0.1663, 0.5032, 0.9981], ["S", 0.167, 0.5033, 0.1232], ["Mo", 0.4992, 0.3358, 0.0609], ["S", 0.1657, 0.0028, 0.9987], ["S", 0.1671, 0.0081, 0.1226], ["Mo", 0.6657, 0.6687, 0.0612], ["S", 0.3339, 0.337, 0.998], ["S", 0.3325, 0.3368, 0.123], ["Mo", 0.8334, 0.0032, 0.0611], ["S", 0.5004, 0.6695, 0.9981], ["S", 0.4988, 0.6696, 0.1231], ["Mo", 0.6669, 0.1713, 0.0612], ["S", 0.3333, 0.8366, 0.9981], ["S", 0.3352, 0.8367, 0.1227], ["Mo", 0.8331, 0.5025, 0.0614], ["S", 0.5004, 0.1703, 0.9984], ["S", 0.4994, 0.17, 0.1238], ["Mo", 0.9995, 0.8362, 0.0619], ["S", 0.6667, 0.5025, 0.9988], ["S", 0.6655, 0.5019, 0.1236], ["Mo", 0.9993, 0.3366, 0.0608], ["S", 0.6667, 0.0048, 0.9991], ["S", 0.6659, 0.0033, 0.1232], ["Hf", 0.9937, 0.5487, 0.4534], ["O", 0.8723, 0.8479, 0.6166], ["O", 0.4514, 0.7288, 0.7594], ["O", 0.7962, 0.4626, 0.7349], ["Hf", 0.8402, 0.3929, 0.8024], ["O", 0.6763, 0.7138, 0.479], ["Si", 0.5263, 0.3369, 0.7998], ["O", 0.7788, 0.9541, 0.3076], ["O", 0.4523, 0.6462, 0.3894], ["Hf", 0.7007, 0.536, 0.4848], ["O", 0.1442, 0.9006, 0.4273], ["Si", 0.9897, 0.8572, 0.4462], ["O", 0.6614, 0.1522, 0.5819], ["O", 0.7868, 0.6587, 0.2543], ["O", 0.5672, 0.2974, 0.4916], ["Si", 0.8567, 0.9415, 0.6668], ["O", 0.1181, 0.0419, 0.6189], ["O", 0.8653, 0.837, 0.7197], ["O", 0.0943, 0.2727, 0.601], ["O", 0.203, 0.6627, 0.6125], ["Hf", 0.1695, 0.0013, 0.2643], ["Si", 0.631, 0.8086, 0.5112], ["O", 0.8537, 0.0249, 0.7998], ["O", 0.4636, 0.6257, 0.6713], ["O", 0.2307, 0.1788, 0.5298], ["O", 0.6587, 0.9076, 0.4062], ["O", 0.1116, 0.6488, 0.3879], ["O", 0.4389, 0.0172, 0.4779], ["O", 0.5486, 0.4774, 0.4267], ["Hf", 0.7591, 0.3215, 0.352], ["Hf", 0.0384, 0.0889, 0.5561], ["Si", 0.2481, 0.1171, 0.6587], ["O", 0.6873, 0.7592, 0.8083], ["O", 0.9054, 0.6299, 0.6522], ["O", 0.0544, 0.7786, 0.573], ["O", 0.9314, 0.2816, 0.7506], ["O", 0.9327, 0.4793, 0.3194], ["O", 0.0414, 0.4094, 0.4306], ["O", 0.797, 0.4381, 0.4305], ["O", 0.0771, 0.8702, 0.8096], ["O", 0.2041, 0.0491, 0.72], ["O", 0.5013, 0.2382, 0.7493], ["O", 0.1271, 0.2368, 0.3951], ["Hf", 0.6185, 0.7039, 0.7301], ["O", 0.0949, 0.1932, 0.8043], ["Si", 0.245, 0.377, 0.63], ["O", 0.1793, 0.4336, 0.6773], ["O", 0.4782, 0.7913, 0.48], ["Si", 0.71, 0.2577, 0.631], ["O", 0.9641, 0.941, 0.2427], ["Si", 0.944, 0.1983, 0.803], ["O", 0.7668, 0.6182, 0.5653], ["O", 0.8917, 0.2631, 0.8481], ["O", 0.7391, 0.9745, 0.5086], ["Hf", 0.8468, 0.8227, 0.3174], ["O", 0.9092, 0.6909, 0.4613], ["O", 0.8472, 0.0601, 0.6209], ["O", 0.0529, 0.8676, 0.3216], ["O", 0.3824, 0.281, 0.8363], ["Hf", 0.3013, 0.6721, 0.6808], ["Hf", 0.1821, 0.3179, 0.3231], ["O", 0.7451, 0.184, 0.2959], ["O", 0.369, 0.1929, 0.4249], ["O", 0.6875, 0.8791, 0.6822], ["O", 0.5994, 0.7706, 0.5751], ["O", 0.6627, 0.374, 0.6393], ["Hf", 0.4332, 0.2398, 0.3432], ["Hf", 0.145, 0.7339, 0.8037], ["O", 0.3062, 0.2867, 0.6594], ["Si", 0.7204, 0.9025, 0.8361], ["O", 0.6759, 0.6528, 0.3454], ["Si", 0.9037, 0.7217, 0.6014], ["O", 0.182, 0.4938, 0.3185], ["Si", 0.1256, 0.6809, 0.5616], ["O", 0.3809, 0.9287, 0.7768], ["O", 0.852, 0.1634, 0.3814], ["O", 0.2296, 0.9042, 0.2158], ["O", 0.9965, 0.1958, 0.2901], ["O", 0.9985, 0.1942, 0.4874], ["O", 0.4417, 0.8817, 0.6725], ["O", 0.5555, 0.4982, 0.7824], ["O", 0.6216, 0.3565, 0.3145], ["O", 0.6501, 0.1368, 0.6808], ["O", 0.1854, 0.7281, 0.2965], ["Hf", 0.0287, 0.9803, 0.7631], ["O", 0.0059, 0.5393, 0.5327], ["Hf", 0.5571, 0.5822, 0.6046], ["O", 0.3507, 0.4844, 0.588], ["Si", 0.0994, 0.5787, 0.3266], ["Hf", 0.2274, 0.8577, 0.3634], ["Si", 0.4967, 0.8007, 0.4097], ["O", 0.9769, 0.0853, 0.7011], ["O", 0.7764, 0.9186, 0.8968], ["O", 0.2305, 0.7589, 0.5086], ["Hf", 0.9755, 0.2595, 0.669], ["O", 0.3757, 0.0911, 0.6454], ["Si", 0.498, 0.1685, 0.4499], ["O", 0.2664, 0.4159, 0.4702], ["Hf", 0.6111, 0.9681, 0.6193], ["Hf", 0.3783, 0.3285, 0.4893], ["O", 0.5876, 0.9282, 0.8325], ["Si", 0.5281, 0.5565, 0.3751], ["Si", 0.8397, 0.1208, 0.3165], ["O", 0.4071, 0.419, 0.3422], ["O", 0.5291, 0.4739, 0.5354], ["O", 0.3329, 0.0366, 0.3193], ["O", 0.2658, 0.209, 0.2846], ["Si", 0.3961, 0.8747, 0.5096], ["O", 0.9822, 0.5651, 0.8317], ["Si", 0.435, 0.8282, 0.8044], ["O", 0.3946, 0.8526, 0.3898], ["O", 0.9698, 0.9469, 0.4934], ["O", 0.3046, 0.7383, 0.8446], ["O", 0.4537, 0.8959, 0.568], ["Hf", 0.4509, 0.0577, 0.7116], ["O", 0.573, 0.1805, 0.3928], ["O", 0.6587, 0.3541, 0.8344], ["O", 0.6586, 0.5781, 0.6776], ["Si", 0.1107, 0.3188, 0.4477], ["O", 0.1677, 0.6719, 0.7334], ["O", 0.8776, 0.347, 0.639], ["O", 0.9051, 0.8944, 0.3983], ["Hf", 0.8477, 0.0259, 0.4383], ["Si", 0.7615, 0.5084, 0.6789], ["H", 0.8312, 0.6677, 0.2199], ["H", 0.2292, 0.826, 0.2349], ["H", 0.9378, 0.0098, 0.2333], ["H", 0.7341, 0.5606, 0.2652], ["H", 0.191, 0.2648, 0.8122], ["H", 0.5878, 0.5584, 0.8141], ["H", 0.3638, 0.2072, 0.8614], ["H", 0.751, 0.9699, 0.9215]]}, "structure_after_r2scan": {"lattice_angstrom": [[11.0, 0.0, 0.0], [-5.5, 9.526, 0.0], [0.0, 0.0, 24.884]], "sites_fractional": [["Mo", 0.2339, 0.7507, 0.0537], ["S", 0.9003, 0.4176, 0.9906], ["S", 0.9001, 0.4177, 0.1164], ["Mo", 0.4012, 0.0841, 0.0539], ["S", 0.0675, 0.7513, 0.9909], ["S", 0.0659, 0.7484, 0.1165], ["Mo", 0.2337, 0.2517, 0.0532], ["S", 0.903, 0.9167, 0.9923], ["S", 0.9002, 0.9179, 0.1166], ["Mo", 0.3999, 0.5839, 0.054], ["S", 0.0667, 0.251, 0.9905], ["S", 0.0674, 0.2515, 0.1164], ["Mo", 0.567, 0.9169, 0.0536], ["S", 0.2337, 0.5841, 0.9909], ["S", 0.2331, 0.5839, 0.1167], ["Mo", 0.5669, 0.4173, 0.0536], ["S", 0.2339, 0.0836, 0.9911], ["S", 0.2347, 0.087, 0.1159], ["Mo", 0.7336, 0.7504, 0.0541], ["S", 0.4007, 0.4182, 0.9907], ["S", 0.4002, 0.4172, 0.1164], ["Mo", 0.9012, 0.0845, 0.0537], ["S", 0.5661, 0.7491, 0.9915], ["S", 0.5668, 0.7507, 0.1168], ["Mo", 0.7338, 0.2514, 0.0536], ["S", 0.4005, 0.9173, 0.9908], ["S", 0.4014, 0.917, 0.1163], ["Mo", 0.9001, 0.5839, 0.0533], ["S", 0.5669, 0.2508, 0.9907], ["S", 0.5676, 0.2512, 0.1166], ["Mo", 0.068, 0.9171, 0.0546], ["S", 0.7334, 0.5845, 0.9907], ["S", 0.7338, 0.5835, 0.1166], ["Mo", 0.0667, 0.4176, 0.0536], ["S", 0.7341, 0.0848, 0.9914], ["S", 0.7339, 0.0843, 0.1164], ["Hf", 0.9738, 0.5237, 0.4556], ["O", 0.855, 0.8306, 0.6177], ["O", 0.429, 0.7081, 0.7607], ["O", 0.7765, 0.442, 0.7371], ["Hf", 0.8226, 0.3734, 0.8045], ["O", 0.6548, 0.6894, 0.4819], ["Si", 0.5077, 0.3158, 0.8026], ["O", 0.7638, 0.9271, 0.3086], ["O", 0.4293, 0.6215, 0.3926], ["Hf", 0.6791, 0.51, 0.4877], ["O", 0.1245, 0.8754, 0.4305], ["Si", 0.9692, 0.8311, 0.4488], ["O", 0.6384, 0.1293, 0.5845], ["O", 0.7974, 0.6103, 0.2698], ["O", 0.5478, 0.2742, 0.4938], ["Si", 0.8371, 0.921, 0.6688], ["O", 0.1006, 0.023, 0.6191], ["O", 0.8492, 0.8191, 0.721], ["O", 0.0724, 0.2521, 0.601], ["O", 0.1807, 0.6425, 0.6153], ["Hf", 0.1545, 0.985, 0.2676], ["Si", 0.611, 0.7857, 0.5137], ["O", 0.8352, 0.0054, 0.7986], ["O", 0.4424, 0.6035, 0.6734], ["O", 0.2061, 0.1565, 0.5301], ["O", 0.6386, 0.8828, 0.4077], ["O", 0.0939, 0.6251, 0.3909], ["O", 0.417, 0.9936, 0.4807], ["O", 0.5292, 0.4556, 0.4294], ["Hf", 0.7438, 0.2915, 0.3558], ["Hf", 0.0137, 0.0651, 0.5574], ["Si", 0.2329, 0.1013, 0.6573], ["O", 0.6653, 0.7399, 0.8104], ["O", 0.8854, 0.6103, 0.6542], ["O", 0.0319, 0.7553, 0.5738], ["O", 0.9133, 0.2628, 0.7514], ["O", 0.9146, 0.4524, 0.3226], ["O", 0.0165, 0.3817, 0.431], ["O", 0.7776, 0.4129, 0.4329], ["O", 0.0596, 0.852, 0.8092], ["O", 0.1917, 0.0324, 0.719], ["O", 0.4802, 0.217, 0.7518], ["O", 0.1091, 0.213, 0.3965], ["Hf", 0.5964, 0.6822, 0.7323], ["O", 0.0771, 0.1738, 0.8049], ["Si", 0.223, 0.3589, 0.6293], ["O", 0.158, 0.4126, 0.678], ["O", 0.4589, 0.7697, 0.4823], ["Si", 0.6854, 0.2355, 0.6335], ["O", 0.9438, 0.8992, 0.2445], ["Si", 0.926, 0.1784, 0.8033], ["O", 0.7443, 0.5964, 0.568], ["O", 0.8729, 0.2405, 0.8492], ["O", 0.7204, 0.9516, 0.5105], ["Hf", 0.8306, 0.7944, 0.3195], ["O", 0.8877, 0.6647, 0.4637], ["O", 0.8251, 0.0394, 0.6231], ["O", 0.0393, 0.8517, 0.3257], ["O", 0.3655, 0.2612, 0.84], ["Hf", 0.2792, 0.6499, 0.6835], ["Hf", 0.1651, 0.2962, 0.3249], ["O", 0.7281, 0.1579, 0.2973], ["O", 0.3516, 0.1706, 0.4263], ["O", 0.6675, 0.8579, 0.6846], ["O", 0.5803, 0.7486, 0.5776], ["O", 0.6414, 0.3545, 0.6416], ["Hf", 0.4182, 0.2186, 0.3448], ["Hf", 0.1262, 0.7138, 0.8064], ["O", 0.2887, 0.2706, 0.6574], ["Si", 0.7009, 0.8867, 0.8356], ["O", 0.6524, 0.6307, 0.347], ["Si", 0.8827, 0.7012, 0.6032], ["O", 0.1664, 0.4729, 0.3212], ["Si", 0.1034, 0.657, 0.5637], ["O", 0.3545, 0.9058, 0.778], ["O", 0.834, 0.1364, 0.3823], ["O", 0.2342, 0.9266, 0.2111], ["O", 0.9813, 0.1723, 0.2918], ["O", 0.9762, 0.1693, 0.4883], ["O", 0.4185, 0.8605, 0.6751], ["O", 0.5361, 0.4768, 0.7851], ["O", 0.6098, 0.335, 0.3187], ["O", 0.6248, 0.1154, 0.6834], ["O", 0.1584, 0.7047, 0.2988], ["Hf", 0.0148, 0.9639, 0.7629], ["O", 0.9849, 0.5141, 0.5351], ["Hf", 0.5345, 0.5589, 0.6066], ["O", 0.3286, 0.4712, 0.5884], ["Si", 0.0813, 0.5553, 0.3295], ["Hf", 0.207, 0.8349, 0.3655], ["Si", 0.4761, 0.7774, 0.4118], ["O", 0.9606, 0.0667, 0.7014], ["O", 0.7564, 0.9095, 0.8966], ["O", 0.2096, 0.7341, 0.5109], ["Hf", 0.9543, 0.2388, 0.6697], ["O", 0.3619, 0.0773, 0.6442], ["Si", 0.4789, 0.1449, 0.4522], ["O", 0.2438, 0.3926, 0.4718], ["Hf", 0.5884, 0.9457, 0.6221], ["Hf", 0.3558, 0.305, 0.4906], ["O", 0.5699, 0.915, 0.8302], ["Si", 0.5074, 0.5342, 0.3778], ["Si", 0.8231, 0.0935, 0.3169], ["O", 0.3894, 0.3958, 0.3446], ["O", 0.5052, 0.4471, 0.5382], ["O", 0.3165, 0.0147, 0.3216], ["O", 0.2514, 0.1893, 0.2868], ["Si", 0.3751, 0.8507, 0.5119], ["O", 0.9628, 0.5449, 0.8345], ["Si", 0.4144, 0.8097, 0.8053], ["O", 0.3751, 0.8306, 0.392], ["O", 0.9479, 0.9212, 0.4954], ["O", 0.2876, 0.7203, 0.847], ["O", 0.4326, 0.8715, 0.5704], ["Hf", 0.4235, 0.0364, 0.7128], ["O", 0.5558, 0.1547, 0.3959], ["O", 0.6409, 0.3325, 0.8365], ["O", 0.6395, 0.5591, 0.6803], ["Si", 0.0886, 0.2938, 0.4487], ["O", 0.1451, 0.647, 0.7367], ["O", 0.8536, 0.3241, 0.641], ["O", 0.8839, 0.8656, 0.4004], ["Hf", 0.8271, 0.9984, 0.4397], ["Si", 0.7418, 0.4885, 0.6812], ["H", 0.876, 0.6026, 0.2568], ["H", 0.2462, 0.8463, 0.2156], ["H", 0.9031, 0.9424, 0.223], ["H", 0.73, 0.5189, 0.2857], ["H", 0.1725, 0.2432, 0.815], ["H", 0.566, 0.5368, 0.8169], ["H", 0.3504, 0.1934, 0.8674], ["H", 0.7565, 0.9868, 0.9152]]}, "definitions": "The barrier for holes is the channel's valence edge less the insulator's, and that for electrons is the insulator's conduction edge less the channel's. By our own rule, the glass's valence edge passes over one filled level for every 20 anions, which in oxides usually puts it 0.2 to 0.7 eV under the highest, and with nitrogen can put it further. Its conduction edge passes over up to as many empty levels that are spread over fewer than ten atoms.", "run_times": ["r²SCAN and HSE06 on the channel in our DFT code, 2 runs (3 to 12 atoms): 8 to 30 s each on 16 vCPUs (AMD EPYC, Intel Xeon).", "melt, quench and vibrations of the glass with PET-MAD, 6 runs (108 atoms): 848 to 2,033 s each on 4 vCPUs (AMD EPYC, Intel Xeon).", "r²SCAN relaxation of the glass in our DFT code, 6 runs (108 atoms): 125 to 521 s each on 16 vCPUs (AMD EPYC, Intel Xeon).", "levels of the glass in our DFT code, once with HSE06 and twice with dielectric-dependent PBE0, 6 runs (108 atoms): 339 to 556 s each on 16 vCPUs (AMD EPYC).", "melt and quench of the film with PET-MAD, 16 runs (132 atoms): 2,265 to 6,632 s each on 4 vCPUs (AMD EPYC).", "relaxation of the sheet on the film with PET-MAD and D3, 16 runs (168 atoms): 445 to 713 s each on 4 vCPUs (AMD EPYC).", "r²SCAN+rVV10 relaxation of the stack in our DFT code, 16 runs (168 atoms): 83 to 135 s each on 16 vCPUs (AMD EPYC, Intel Xeon)."]}